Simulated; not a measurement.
{"material": "rutile TiO₂ with 1 In for Ti and 1 Ta for Ti in 8 formula units, in the lowest arrangement found, stress-free", "wanted": "its energy against competing phases", "series": ["rutile TiO₂ with 1 M for Ti and 1 Ta for Ti in 8 formula units, in the lowest arrangement found, stress-free: M changes", "rutile TiO₂ with 1 In for Ti in 8 formula units, made neutral, in the lowest arrangement found, stress-free: what makes it neutral changes", "rutile TiO₂ with 1 In for Ti and 1 M for Ti in 8 formula units, in the lowest arrangement found, stress-free: M changes", "rutile TiO₂ with n times 1 In for Ti and 1 Ta for Ti, in the lowest arrangement found, stress-free: the share changes"], "method": "Plane-wave PAW DFT in VASP 6.6.1 (a patched build, r10), at 0 K and without spin, in a neutral periodic cell, Ti₆InTaO₁₆. It has a cutoff of 600 eV, mostly the GW potentials, a correction for Pulay stress, and 16 k-points, moved a quarter of a step off Γ. The learned potential PET-MAD relaxed all 4 distinct arrangements of the added and missing atoms. It then searched for distortions from 37 shaken starts, and PBEsol relaxed its lowest 3 minima and went on from the lowest. As the cell repeats, its added In and Ta atoms form endless rows of sites under 4.7 Å apart. Each functional relaxed the atoms and the lattice itself, and went on downhill wherever a vibration at Γ was unstable, alone or with a strain, whose stiffness was taken from the learned potential. So only distortions with this cell's period were tried. PBEsol then relaxed the cell again from the forms into which a field of 1 MV/cm, in any functional, had switched it while storing under a quarter of its work. None ended in another form of this phase that was clearly lower. Each other phase has its own search and relaxations, in a cell and on a k-mesh of its own. The α-PbO₂-type cell had no test of its vibrations in DFT. HSE06's energies are for the r²SCAN+rVV10 structures, as PBEsol's on a fine k-mesh plus the hybrid's change from it on a coarse one.", "definitions": "A formula unit is that of the undoped host, TiO₂, with its share of any added or missing atoms. Energies have no zero-point or thermal part, and no surfaces. A cell's framework is the bonds of the cations on Ti's sites, up to 1.3 times each one's mean length. The cell counts as its phase while it keeps most of the ideal framework's bonds, gains few others, and keeps roughly its shape, so it may be tilted, distorted, or rebuilt around a dopant. Coordinations are Hoppe's effective ones.", "known_errors": ["Against measurements, where the first method is judged by marks that were set beforehand.", "The enthalpy from undoped rutile to anatase, brookite and α-PbO₂-type TiO₂, in r²SCAN+rVV10, PBEsol, the LDA and HSE06: 3 changes are off by 169%, 287%, 240% and 305% of their mean size (mark 50%); the sign is right in 0, 0, 0 and 0 of 3 (mark 100%). That misses.", "Every method here puts undoped anatase, brookite and α-PbO₂-type TiO₂ below rutile, though all three are measured to lie above it.", "In four cases, finer k-meshes moved these energies by up to 1.5 meV per formula unit (6% of that difference), and HSE06's by up to 4 meV (1% of that one).", "A doped cell is one arrangement, and not an average over them. So the arrangement, and the cell's shape, can decide the sign of a change, and of a trend with the share.", "The learned potential slightly favours polar forms. Of the first 135 cells that were searched again from another seed, two ended lower, by 1 and 4 meV per formula unit. "], "the anatase phase's energy over the rutile one's, in meV per formula unit": {"r²SCAN+rVV10": 24.4, "PBEsol": -37.1, "LDA": -9.7, "HSE06": -66.6, "methods_agree_on_the_sign": "no"}, "the α-PbO₂-type phase's energy over the rutile one's, in meV per formula unit": {"r²SCAN+rVV10": -48.3, "PBEsol": -40.9, "LDA": -50.7, "HSE06": -28.5, "methods_agree_on_the_sign": "yes"}, "changes": {"from": "rutile TiO₂, stress-free", "the anatase phase's energy over the rutile one's, in meV per formula unit": {"r²SCAN+rVV10": 28.7, "PBEsol": 25.7, "LDA": 24.9, "HSE06": 24.7, "methods_agree_on_the_sign": "yes"}, "the α-PbO₂-type phase's energy over the rutile one's, in meV per formula unit": {"r²SCAN+rVV10": -21.7, "PBEsol": -18.5, "LDA": -22.2, "HSE06": -22.3, "methods_agree_on_the_sign": "yes"}}, "each_phase_in_r²SCAN+rVV10": {"rutile": {"space_group": "P1", "a_b_c_A": [4.651, 4.651, 3.008], "volume_per_formula_unit_A3": 32.53, "mean_bond_A_and_coordination": {"Ti": [1.954, 5.8], "In": [2.118, 6.0], "Ta": [1.979, 6.0]}, "framework's_bonds": {"ideal": 48, "lost": 0, "new": 0}, "largest_shift_from_an_ideal_site_A": 0.18, "HSE06_gap_eV": 3.59}, "anatase": {"space_group": "P-42m", "a_b_c_A": [3.813, 3.813, 9.832], "volume_per_formula_unit_A3": 35.74, "mean_bond_A_and_coordination": {"Ti": [1.955, 6.0], "In": [2.097, 5.8], "Ta": [1.96, 5.7]}, "framework's_bonds": {"ideal": 48, "lost": 0, "new": 0}, "largest_shift_from_an_ideal_site_A": 0.18, "HSE06_gap_eV": 3.6}, "α-PbO₂-type": {"space_group": "C2", "a_b_c_A": [4.606, 5.575, 4.959], "volume_per_formula_unit_A3": 31.83, "mean_bond_A_and_coordination": {"Ti": [1.937, 5.4], "Ta": [1.983, 5.7], "In": [2.131, 5.9]}, "framework's_bonds": {"ideal": 48, "lost": 0, "new": 0}, "largest_shift_from_an_ideal_site_A": 0.21, "HSE06_gap_eV": 4.34}}, "run_times": ["a search with the learned potential PET-MAD, 3 runs (24 atoms): 80 to 105 s each on 16 vCPUs (Intel Xeon).", "PBEsol permittivity and Born charges by perturbation theory in Quantum ESPRESSO (24 atoms): 3,871 s on 16 vCPUs (AMD EPYC).", "PBEsol forces on displaced atoms in Quantum ESPRESSO, 3 runs (24 atoms): 809 to 886 s each on 16 vCPUs (AMD EPYC).", "a search with the learned potential PET-MAD (24 atoms): 81 s on 32 vCPUs (AMD EPYC)."]}